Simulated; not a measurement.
{"formula": "Ba3Sn4Ge2", "space_group": "C2/m", "property": "optical response and colour of a metal", "method": {"name": "r²SCAN", "program": "dft", "known_error": "In our tests on 21 metals, its reflectance near 633 nm missed the measured one by 4 percentage points in the median, but by 19 to 28 in copper, TiN and AuAl₂, and in an earlier test by 38 in VN."}, "notes": ["The spectrum is that of independent particles, without local fields or spin–orbit coupling. The free electrons' damping isn't calculated, but taken as 0.1 eV. The transitions between bands are smeared by 0.1 eV, and their lifetimes, which would smooth peaks and dips, are left out.", "A reflectance is a flat surface's at normal incidence, and the colour is that of its mirror reflection in daylight. They and ε are means over polarisations. The film is free-standing and has that mean ε, and the sunlight is AM1.5G. The sphere is far smaller than the wavelength, and a value for a range is a mean over photon energy."], "caution": "Some of these results are doubtful; see the notes after them.", "structure": {"cell": {"a": 13.66, "b": 4.564, "c": 9.606, "beta": 89.79}, "sites": [["Ba", "2a", 0, 0, 0], ["Ba", "4i", 0.3433, 0, 0.3402], ["Sn", "4i", 0.0868, 0, 0.4041], ["Sn", "4i", 0.2501, 0, 0.9045], ["Ge", "4i", 0.4277, 0, 0.7656]], "relaxed_in": "r²SCAN", "starting_structure": "a calculated one from the Alexandria database"}, "values": {"unscreened_plasma_energy_of_free_electrons_eV": null, "polarisation_of_plasmon_and_onset": "none, as they are those of the mean ε", "lowest_plasmon_eV": null, "interband_onset_eV": null, "reflectance_percent": {"450 nm": 50, "550 nm": 48, "633 nm": 47, "650 nm": 47}, "permittivity_at_633_nm": {"ε1": 13, "ε2": 18}, "interband_ε2": {"0.5 eV": 15, "0.75 eV": 11, "1 eV": 12, "1.25 eV": 11, "1.5 eV": 16, "2 eV": 18, "3 eV": 18, "5 eV": 6.9}, "colour_CIELAB": {"L*": 75, "a*": 0, "b*": -2, "C*": 2}, "sunlight_absorbed_by_an_opaque_piece_percent": 53, "daylight_through_a_10_nm_film_percent": 22, "width_of_hyperbolic_range_eV": 0.0, "absorption_of_a_small_sphere_in_water_um2_per_um3": {"400 to 700 nm": 11, "700 to 1350 nm": 3.0}, "mean_interband_ε2_from_800_to_2500_nm": 12}, "ground_state": {"method": "r²SCAN", "program": "dft", "energy_above_hull_meV_per_atom": 15, "magnetic_order": "none"}, "notes_on_the_results": {"notes": ["In this method it is a semimetal, whose few free carriers depend on how the Fermi level is smeared. Their plasma energy comes out about 0.8 eV (1.1 along b, 0.8 at 40° from c and 0.5 at 40° from a), which is too rough to count as a value, and the plasmon gets none either.", "Up to 8 eV, the mean ε₂ of the transitions between bands has a local peak of 21 at 2.5 eV. It is already over 1 at 0.3 eV, the lowest energy that is looked at, so no onset is given.", "At 633 nm, depending on the polarisation, the reflectance runs from 44 to 49%, a contrast of 6 points by the unrounded values.", "The absorption of a small sphere of it in water has no strong, clear peak between 0.5 and 5 eV, but rises to 77 μm² per μm³ by 5 eV. The sphere's plasmon needs ε₁ near −3.5 and a small ε₂.", "From 2.84 eV to 4.35 eV, ε₁ is negative for one polarisation and positive for another. But to count as hyperbolic it has to be larger in size than ε₂ in both, and no such range is 0.05 eV wide. Within that stretch it comes nearest at 3.54 eV, where ε is −6.8 + 17i along b and 4.6 + 12i at 36° from a.", "The remaining notes are on the crystal's structure and ground state.", "The crystal's relaxation moved far from the starting structure.", "The ground state's bands, in r²SCAN, touch or overlap only slightly, and that functional can close a real gap."]}, "run_times": {"this_property": ["r²SCAN single point with independent-particle optics (9 atoms, 108 k-points, 153 bands, k·p interpolation between the k-points): 93 s on 4 vCPUs (AMD EPYC)."]}}